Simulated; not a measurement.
{"formula": "HfTiIn2", "space_group": "P4/mmm", "property": "plasma frequency and Fermi velocity", "method": {"name": "r²SCAN", "program": "The DFT code and BoltzTraP2 26.3.1", "known_error": "In our tests on 28 metals, its plasma frequencies missed the measured ones by 13% in the median and were mostly too high, most of all in the magnets Fe and FeSn, at 1.7 and 2.6 times the measured."}, "notes": ["BoltzTraP2 interpolated the bands from 3743 irreducible k-points. The sums over the Fermi surface are at 300 K, without spin–orbit coupling, averaged over magnetic domains. The plasma frequency is Drude's, unscreened. All electrons are taken to have one mean free path λ, which isn't calculated. Correlations that make electrons heavier are left out.", "These are the figures of the magnetic order that is given, and can change much with that order."], "caution": "The crystal's structure or ground state is in some doubt; see the notes after the results.", "values": {"plasma_frequency_eV": 3.55, "rms_fermi_velocity_1e5_m_per_s": 4.17, "resistivity_times_mean_free_path_1e-16_ohm_m2": 17.6, "lowest_plasma_frequency_eV": 3.24, "highest_plasma_frequency_eV": 3.69, "resistivity_times_mean_free_path_along_best_axis_1e-16_ohm_m2": 16.4, "resistivity_times_mean_free_path_along_worst_axis_1e-16_ohm_m2": 20.5}, "structure": {"cell": {"a": 4.306, "c": 4.377}, "sites": [["Hf", "1a", 0, 0, 0], ["Ti", "1c", 0.5, 0.5, 0], ["In", "2e", 0, 0.5, 0.5]], "relaxed_in": "r²SCAN", "starting_structure": "a calculated one from the Alexandria database"}, "ground_state": {"method": "r²SCAN", "program": "dft", "energy_above_hull_meV_per_atom": 0, "magnetic_order": "antiferromagnetic"}, "notes_on_the_results": {"notes": ["The plasma frequency is 3.69 eV in the ab plane and 3.24 along c, with a root mean square of 3.55. On their own k-mesh, these sums have 0.56 states per eV and atom at the Fermi level.", "The resistivity times λ is 16.4 × 10⁻¹⁶ Ω m² in the ab plane and 20.5 along c, with a harmonic mean of 17.6.", "The remaining notes are on the crystal's structure and ground state.", "Only some starts reach its moments, and DFT often gives such a metal moments that the real one lacks, so this one's may not be real.", "In its magnetic order, a distortion strains the crystal by up to 0.2%, which is averaged out in the structure that is given."]}, "run_times": {"this_property": ["r²SCAN single point with band energies, 13 runs (8 atoms, 512 k-points, spin-polarised): from 24 s (bands at 84 k-points) to 43 s (bands at 935 k-points) on 16 vCPUs (AMD EPYC), summing to 7.4 min.", "BoltzTraP2, band interpolation and Boltzmann transport, 4 runs (8 atoms, 12 bands): from 4 s (84 irreducible k-points) to 17 s (1,402 irreducible k-points) on 4 vCPUs (AMD EPYC), summing to 33 s.", "BoltzTraP2, band interpolation and Boltzmann transport (8 atoms, 12 bands, 3,743 irreducible k-points): 85 s on 32 vCPUs (AMD EPYC).", "Together these used 2.8 vCPU-hours."]}}